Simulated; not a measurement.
{"formula": "PrNdCl3", "space_group": "C2/m", "property": "effective masses", "method": {"name": "r²SCAN+rVV10 without spin–orbit coupling or phonons, as the bare bands' conductivity masses, averaged over each edge's carriers at 300 K", "program": "Our DFT code and BoltzTraP2 26.3.1"}, "notes": ["A carrier's mass is the harmonic mean over directions.", "The distance to the next band is the least at one k-point, among the states within 0.1 eV of the edge.", "Real 4f levels, which are left out, can lie within the gap, and then take the place of a band edge.", "Coordinates of k are in the reciprocal axes of the conventional cell.", "The remaining notes are on the crystal's structure and ground state.", "Pr and Nd are calculated as trivalent, with their 4f electrons held in the core, so those moments and levels are left out. Their PAW files are pslibrary's, regenerated with an added f projector that was set by agreement with VASP.", "Nd is really divalent in salts such as its diiodide, but is held trivalent here. This crystal's salt-forming anions can't take three electrons from each Nd, so it may really hold Nd²⁺, with another gap, volume and energy, or lie above a mixture that does."], "caution": "Some of these results are doubtful; see the notes after them.", "values": {"electron_mass_mₑ": 1.8, "electron_masses_by_direction_mₑ": {"along b": 1.1, "at 11° from the normal to the ab plane": 1.8, "at 11° from a": 6.0}, "electron_density_of_states_mass_mₑ": 4.2, "effective_density_of_conduction_states_at_300_K_per_cm3": 2.2e+20, "conduction_bottom_at": "near k = (0.59, 0.41, 0.08)", "distance_to_the_next_conduction_band_eV": 0.11, "hole_mass_mₑ": 2.9, "hole_masses_by_direction_mₑ": {"along b": 2.1, "at 8° from a": 2.3, "at 8° from the normal to the ab plane": 9.4}, "hole_density_of_states_mass_mₑ": 4.0, "effective_density_of_valence_states_at_300_K_per_cm3": 2e+20, "valence_top_at": "near k = (0.03, 0.4, −0.49)", "distance_to_the_next_valence_band_eV": 0.29}, "structure": {"cell": {"a": 15.43, "b": 4.026, "c": 10.416, "beta": 116.88}, "sites": [["Pr", "4i", 0.1396, 0, 0.2975], ["Nd", "4i", 0.4073, 0, 0.0548], ["Cl", "4i", 0.0518, 0, 0.7334], ["Cl", "4i", 0.2306, 0, 0.1164], ["Cl", "4i", 0.3451, 0, 0.4871]], "relaxed_in": "r²SCAN+rVV10", "starting_structure": "a calculated one from the Open Quantum Materials Database"}, "ground_state": {"method": "r²SCAN+rVV10", "program": "our DFT code", "energy_above_hull_meV_per_atom": 0, "magnetic_order_without_4f_moments": "none"}, "notes_on_the_results": {"notes": ["HSE06 puts the conduction bottom at zone-boundary point k = (0, 0, 0.5), so the electrons' masses may differ from these.", "The gap of these bands, 0.58 eV, is well under HSE06's, 1.02, so their edges may be other states than the real ones, or have other shapes."], "on_the_method": {"known_error": "These bands' gap is far from HSE06's, which our tests don't cover, and a light band's mass can then be off by a factor of two or more."}}, "run_times": {"this_property": ["Our DFT code, r²SCAN+rVV10 single point with band energies, 5 runs (10 atoms, 96 k-points): from 12 s (bands at 58 k-points) to 17 s (bands at 320 k-points) on 16 vCPUs (Intel Xeon), summing to 77 s.", "Our DFT code, r²SCAN+rVV10 single point with band energies (10 atoms, 96 k-points, bands at 2 k-points): 13 s on 4 vCPUs (Intel Xeon).", "BoltzTraP2, band interpolation and Boltzmann transport (10 atoms, 4 bands, 571 irreducible k-points): 8 s on 4 vCPUs (AMD EPYC).", "Together these used 22 vCPU-minutes."]}}